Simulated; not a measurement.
{"formula": "ScTi5Rh6", "space_group": "Cmmm", "property": "orbital make-up of the electronic states", "method": {"name": "r²SCAN, with Löwdin's projections of the states", "program": "our DFT code", "known_error": "In our tests on 61 crystals, our DFT code and VASP agreed within 0.05 eV on a centre and 1 point on a share nine times in ten, but another choice of orbitals often changes a share by 10 to 60% of itself, and typically moves a centre by 0.1 eV, or by 0.3 for an early metal's d and 0.7 for a metal's p."}, "notes": ["Our DFT code projects the states on free atoms' orbitals, made orthogonal by Löwdin's method, and our own script averages over energy, so counts and shares are approximate.", "A shell's centre is the mean energy of the middle 80% of its filled states, over all its element's atoms, and its marks are the means around their 10% and 90% points. Its count includes its share of the bonds, so a formally empty shell has one too.", "Energies are from the Fermi level, and states are counted down to −12 eV, or −17 for Sc 3d and Ti 3d. A shell may have gaps between its marks, so its centre is a mean and needn't be a level. Weight in a distant band can pull a mark far out, and the centre too.", "Densities of states are of both spins, and are converged to about 5%, except beside narrow peaks and in dips. Those at the Fermi level are averaged over about 0.1 eV, so beside a steep edge they take in its tail.", "The rest of the states lies in shells that aren't named, such as most elements' outer s, or in no orbital, as between the atoms. Most metals' empty p shells aren't projected on, so their neighbours' counts and shares take in part of that weight.", "The d shell of Sc is wide enough to take in part of the neighbours' states, so its weight in the filled states and at the Fermi level can be too high.", "The remaining notes are on the crystal's structure and ground state.", "r²SCAN can give a metal moments that are too large, or that the real one lacks, and can choose the wrong order."], "caution": "The crystal's structure or ground state is in some doubt; see the notes after the results.", "values": {"filled_shells": {"Sc 3d": {"electrons_per_atom": 1.8, "centre_eV": -2.64, "lower_mark_eV": -4.7, "upper_mark_eV": -0.5}, "Ti 3d": {"electrons_per_atom": 2.7, "centre_eV": -2.62, "lower_mark_eV": -4.8, "upper_mark_eV": -0.3}, "Rh 4d": {"electrons_per_atom": 8.3, "centre_eV": -3.35, "lower_mark_eV": -4.8, "upper_mark_eV": -1.8}}, "states_at_the_fermi_level_per_eV_per_atom": 0.65, "mean_states_per_eV_per_atom_in_ranges_from_the_fermi_level": {"−1.5 to 0 eV": 0.53, "−0.3 to 0 eV": 0.67, "0 to 0.3 eV": 0.88, "0 to 1.5 eV": 1.38}, "shares_at_the_fermi_level_percent": {"Ti 3d": 54, "Rh 4d": 27, "Sc 3d": 5, "the rest": 13}, "states_at_the_fermi_level_per_eV_per_atom_of_its_element": {"Sc 3d": 0.38, "Ti 3d": 0.84, "Rh 4d": 0.36}}, "structure": {"cell": {"a": 4.234, "b": 12.683, "c": 6.772}, "sites": [["Sc", "2a", 0, 0, 0], ["Ti", "2d", 0, 0, 0.5], ["Ti", "4i", 0, 0.3242, 0], ["Ti", "4j", 0, 0.3346, 0.5], ["Rh", "4l", 0, 0.5, 0.2631], ["Rh", "8n", 0, 0.1688, 0.2727]], "relaxed_in": "r²SCAN", "starting_structure": "a calculated one from the Alexandria database"}, "ground_state": {"method": "r²SCAN", "program": "our DFT code", "energy_above_hull_meV_per_atom": 27, "magnetic_order": "antiferromagnetic", "kind_of_order_is_decided_in_this_method": false}, "notes_on_the_results": {"notes": ["Within 1.5 eV of the Fermi level the density of states, per eV and atom and averaged over about 0.1 eV, is highest (1.72) at +0.90 eV. Within 1.5 eV of the Fermi level it is lowest (0.42) at −1.20 eV.", "The remaining notes are on the crystal's structure and ground state.", "The magnetic order is undecided, since the lowest states are too close to rank with confidence."]}, "run_times": {"this_property": ["Our DFT code, r²SCAN single point with density of states (24 atoms, 162 k-points, 960-point k-mesh for the density of states, spin-polarised): 4.2 min on 16 vCPUs (AMD EPYC)."]}}